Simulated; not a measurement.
{"formula": "Rb2K2OI2", "space_group": "I4/mmm", "property": "point defect", "of": {"defect": "Ba on Rb's site"}, "method": {"name": "HSE06 supercell at one k-point, with the atoms held where r²SCAN+rVV10 left them after a search in PBEsol, and corrected for its size", "program": "VASP 6.6.1, with our DFT code for the band gap and the permittivities, and pydefect 0.10.1 for the correction"}, "notes": ["Charges from +1 to −1 were calculated, in a supercell of 56 atoms whose images lie 10.6 Å apart. There, at one mean-value k-point, away from Γ, VASP relaxed nine defect structures with PBEsol, and then, with r²SCAN+rVV10, the best at each charge that the defect held. A relaxation stops, often at its first step in the second functional, once it is predicted to gain under 4 meV more in the first or 8 meV in the second, and that gain is counted. One that runs out of steps may have up to 50 meV left. The size correction (after Kumagai and Oba) uses a static permittivity of 5.6 to 6.0 by axis.", "Only the nearest neighbours are listed, so longer bonds may be left out.", "The remaining notes are on the crystal's structure and ground state.", "The gap in r²SCAN+rVV10 is typically 20 to 30% too narrow, by our tests."], "caution": "Some of these results are doubtful; see the notes after them.", "values": {"host_band_gap_eV": 2.44, "stable_charges": [1, 0], "further_charges_may_be_stable": true, "transition_levels": [{"charges": "+1/0", "above_valence_band_eV": null, "below_conduction_band_eV": null}]}, "structure": {"cell": {"a": 5.289, "c": 17.948}, "sites": [["Rb", "4e", 0, 0, 0.1495], ["K", "4c", 0, 0.5, 0], ["O", "2a", 0, 0, 0], ["I", "4e", 0, 0, 0.3583]], "relaxed_in": "r²SCAN+rVV10", "starting_structure": "a calculated one, made by putting other elements into a structure from the Materials Project or the Crystallography Open Database and relaxing it with the learned potential PET-OMat"}, "ground_state": {"method": "r²SCAN+rVV10", "program": "our DFT code", "energy_above_hull_meV_per_atom": 0, "magnetic_order": "none"}, "notes_on_the_results": {"notes": ["VASP then ran HSE06 on two of the defect's structures and on the perfect cell, with the atoms held. Those are the states that were stable in r²SCAN or might become so, and the hybrid hasn't tested any other charge. The valence-band top is the perfect cell's highest level, moved by r²SCAN's step from its k-point to the true top, and the gap of 2.4 eV is HSE06's by our DFT code. These values leave out spin–orbit coupling, which hardly changes the ground state's gap.", "As the Fermi level rises through the gap, the defect's charge goes from +1 to 0. (+1/0) isn't settled: at a charge of 0, the study in r²SCAN, with self-interaction taken out, traps its electron, and the hybrid binds it less than that study does, and by under 0.6 eV if at all, on a structure from that study. It isn't known whether the defect can turn negative.", "Counting from the valence-band top, the study from r²SCAN+rVV10's energies, in the same gap, has (+1/0) at 2.03 eV. That study's energy at a charge of 0 isn't plain r²SCAN's, whose self-interaction tends to spread a carrier. The trapped electron's energy is taken from its orbital, as calculated in the same structure without that carrier.", "At a charge of +1, it has 1 O at 2.32 Å and 5 I at 3.63 to 3.72 Å, where Rb had 1 O at 2.68 Å and 5 I at 3.74 Å.", "With self-interaction taken out, the study in r²SCAN traps an electron 0.41 eV from the conduction-band bottom, at a charge of 0. Methods can differ by half an eV or more on such a carrier, even on one structure.", "At a charge of −1 the extra electrons spread widely from each of the search's usual starting structures that settled in PBEsol, whose conduction band lies too low. So three distorted starting structures were relaxed again at a k-point where that band lies 0.77 eV higher. None gave a settled structure with those electrons localised in the gap. A DX centre isn't ruled out.", "These further numbers aren't settled. A state at a charge of 0 isn't counted, since a carrier is bound less than in r²SCAN with its self-interaction taken out. If it is counted, then by HSE06's own states, at +1 and 0, (+1/0) lies 0.12 eV inside the conduction band. The energy of so spread an electron depends on the cell. At its one k-point, the perfect crystal's lowest empty level lies 0.41 eV above the conduction-band bottom, and the electron gains up to 0.07 eV by exchange with itself.", "No starting structure put a second electron into the first one's distortion, so a state with two may lie lower than any here, which would deepen its level or add one.", "HSE06 often makes so wide a gap too narrow, by a few tenths of an eV or, in the widest, by over 2 eV, so levels may lie further from one edge or both than is given, and one just inside the true gap may be missed."], "on_the_method": {"known_error": "Twenty donors' levels were 0.13 eV from measured ones on average, but the eight deeper than 0.1 eV were 0.3 off and the worst 1.2."}}, "run_times": {"this_property": ["Our DFT code, r²SCAN single point, 2 runs (7 atoms): 6 s (147 k-points) and 7 s (36 k-points) on 4 vCPUs.", "Our DFT code, r²SCAN single point with band energies, 3 runs (7 atoms): from 5 s (36 k-points, bands at 4 k-points) to 11 s (72 k-points, bands at 4 k-points) on 4 vCPUs, summing to 27 s.", "Our DFT code, HSE06 single point (7 atoms, 75 k-points): 34 s on 16 vCPUs (Intel Xeon).", "Our DFT code, r²SCAN DFPT Γ-point phonons, permittivity and Born charges with their ground state (7 atoms, 75 k-points, further k-points of its own for the field's response): 29 s on 16 vCPUs (Intel Xeon).", "pydefect, finite-size charge corrections, 12 runs: 2 to 4 s each on 4 vCPUs (AMD EPYC), summing to 34 s.", "Its runs, timed or not, include those on the perfect crystal, and the semilocal search for the defect's structures."]}}